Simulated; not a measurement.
{"kind": "the pinning of a ferroelectric domain wall by a point defect", "material": "HfO₂", "phase": "the polar orthorhombic phase (Pca2₁), with its long axis a, its polar and spacer layers of oxygen stacked along b, and its polar axis c. Its non-polar parent is taken as the cubic fluorite", "condition": "on its own relaxed lattice", "wall": "180° wall on (010), with the tetragonal pattern kept and the polar layers in register", "domains": "B is A under the operation (−a,b,−c) about a cation's site of the cubic fluorite. The tetragonal pattern is the oxygen columns' alternating shift along a.", "route": "As the wall moves, each oxygen stays within its own tetrahedron of cations.", "defect": "La in place of Hf paired with a vacancy of O, with a charge of +1", "site": "at (0, 0, 0) and (0.25, −0.25, −0.25) of the non-polar parent's cell. The oxygen's site has 3 cation neighbours in A and 3 in B", "method": "Plane-wave PAW DFT at 0 K, with no applied field and no zero-point energy, in our DFT code, whose builds are named with the runs below. The main method is r²SCAN+rVV10, on whose forces the structures were relaxed. The periodic cell has 216 sites and two walls, and is 45 Å long. Its vectors are held at the clean cell's, midway through a step. The defect repeats every 7.3 Å along the wall, one to 53 Å², and every energy is for that area. A uniform background balances its charge, with no correction. Its images make a charged sheet, whose field can attract a wall that is more polarisable than a domain. One wall was put at 4 places, 5.0 Å apart. At each, the defect began on its own site, wherever the switching had carried that, and its diffusion wasn't searched. Deep in a domain the defect lies 13.2 Å or more from either wall. Each time DFT relaxed it, the learned potential PET-MAD then relaxed 11 shaken copies, and DFT tried the lowest other forms that it found, and those from the wall's other places, if any. PET-MAD also relaxed up to 22 starts each time with one nearby oxygen moved by about 1 Å. DFT tried up to three low forms from those, and any like forms from the other places, short of a hop, which lowered none of the structures. Switching carries one part of the defect along, and a wall that leaves it behind wasn't calculated. A wall's stated distance leaves out any slide or lean of under a fifth of a step. At its lowest place, the host's moves and any empty site count from a clean cell whose wall lies only about there, which can shift them by 0.1 Å or more. A climbing elastic band joins each place to the next. It began on the clean wall's path, and on another too where PET-MAD found a lower one from other orders of the moving rows. The values in r²SCAN, PBEsol, LDA and HSE06 are single points on the main method's structures, stretched to each one's own lattice, which tend to agree better than separate relaxations would. At this wall the LDA can favour the form halfway through a step, where it usually has no point. So its barriers, which count from a band's ends, can lie far under its highest climbs, as they did by 21 to 69% in three alloys that are rich in Zr. Our DFT code's energies are on a shifted 2×2×1 k-mesh, at a cutoff of 540 eV (510 in HSE06). Its search for lower electronic states was on for each of those points, which were closed shells, without spin.", "numerical_checks": "For 55 cases in AlN, GaN and ZnO, a cell of 1.5 or 2 times the area, with longer columns, changed 54 bindings by 0.012 eV on average (7% of their mean size, and 0.15 eV at most, though some under 0.04 eV rose by half or more), and one by 0.22 eV, or 46% (GaN's N vacancy with a charge of +3, which took another form in the wider cell). But the barrier through the defect, less the clean wall's, fell in 46 of the 47 that have one, on average by about 100% of its mean size, and in nine enough to change its sign. For three defects in PbTiO₃, at 2.25 times the area, those two changes were 27% and 87%. For six at HfO₂'s Pbca wall, at twice the area, they were 7% and 104%, and for a charged vacancy the second changed sign. At another of HfO₂'s (010) walls three bindings fell by 8 to 38%, most for a charged vacancy that had held the wall partway through a step. So barriers, and such bindings, hold only for the cell that is named. Other walls of fluorites, and the niobates, hadn't been compared so. In 16 cases VASP's bindings on the same structures differed by 4% on average. Three times as many shaken copies changed none of 15 defects in AlN, HfO₂ and PbTiO₃ by over 1 meV, but shakes can miss a lower form altogether. Only fluorites can have had such starts, and the method says if they did. ", "lab_check": "No measured wall energy, barrier or binding energy was found for HfO₂ or ZrO₂, so these values are unchecked. Of the first twelve 180° walls calculated in Hf₀.₅Zr₀.₅O₂, the main method's lowest is the one that is locally Pbca, which is the one that has been imaged (PMC8814215). That is a weak test, since earlier calculations agree. A preprint's line scans find more La at two of HfO₂'s walls than in the domains (arXiv:2603.15041), and our mark, set beforehand, was that La paired with a vacancy binds by over 0.05 eV at more than half of the walls. It does so at four of the six that were calculated, one of them by only 0.07 eV, and the other two give no binding, since the vacancy hops. That too is weak, as it tests only a sign, and our rule for telling a hop was settled after those runs.", "doubts": ["Some of these results are doubtful; see the notes after them."], "frame": "The wall lies in the xy plane, with the domain A above it and B below, and a step moves it upwards, so that B grows. From the non-polar parent, A's cations are shifted against its anions towards +x, and B's towards −x, and at a 90° wall both towards +z as well. A row is a line of atoms along x.", "energy_deep_in_B_less_that_deep_in_A_eV": {"r²SCAN+rVV10": -0.497, "r²SCAN": -0.457, "PBEsol": -0.408, "LDA": -0.443, "HSE06": -0.359}, "clean_wall's_barrier_eV": {"r²SCAN+rVV10": 0.264, "r²SCAN": 0.282, "PBEsol": 0.234, "LDA": 0.191, "HSE06": 0.254}, "as_the_wall_passes": {"states": ["defect deep in A", "wall 8.2 Å below the pair's middle", "top of band 1", "wall 2.1 Å below the pair's middle, after a hop", "top of band 2", "wall 6.9 Å above the pair's middle", "defect deep in B"], "energies_eV": {"r²SCAN+rVV10": [0.0, -0.031, -0.033, -2.131, -0.489, -0.541, -0.497], "r²SCAN": [0.0, -0.022, -0.024, -1.995, -0.456, -0.5, -0.457], "PBEsol": [0.0, -0.022, -0.023, -1.991, -0.406, -0.45, -0.408], "LDA": [0.0, -0.032, -0.033, -2.186, -0.448, -0.489, -0.443], "HSE06": [0.0, -0.022, -0.024, -1.988, -0.389, -0.405, -0.359]}}, "in_r²SCAN+rVV10": {"clean_wall_energy_mJ_per_m2": 420, "single_domain": {"lattice_Å": {"a": 5.231, "b": 5.018, "c": 5.043}, "change_of_polarisation_as_the_wall_passes_by_Berry_phases_µC_per_cm2": 108.0}, "deep_in_A": {"La in place of Hf": {"distances_to_the_nearest_counter_ions_Å": [2.29, 2.3, 2.34, 2.36, 2.38, 2.42, 2.63, 3.62], "Bader_charge": 2.13}, "a vacancy of O": {"distances_of_the_nearest_counter_ions_from_the_empty_site_Å": [1.98, 2.29, 2.44, 3.3]}, "from_the_first_part_to_the_second_Å": [-1.72, 0.53, -0.83], "furthest_move_of_a_host_atom": "O, by 0.59 Å"}, "deep_in_B": {"La in place of Hf": {"distances_to_the_nearest_counter_ions_Å": [2.26, 2.37, 2.38, 2.39, 2.42, 2.45, 2.82, 3.22], "Bader_charge": 2.11}, "a vacancy of O": {"distances_of_the_nearest_counter_ions_from_the_empty_site_Å": [1.84, 2.31, 2.34, 3.28]}, "from_the_first_part_to_the_second_Å": [-0.71, 0.71, -1.54], "furthest_move_of_a_host_atom": "O, by 0.35 Å"}, "at_the_lowest_of_the_wall's_places": {"note": "The defect has left its named site here."}}, "from_the_last_filled_level_to_the_first_empty_one_on_the_k-mesh_deep_in_A_deep_in_B_and_at_the_lowest_place_eV": {"about": "The charged sheet bends the bands across this cell, which can narrow these by 1 eV or more, and in a squat cell its images can widen them. So they're neither the crystal's gap nor a lone defect's level.", "r²SCAN+rVV10": [3.4, 3.05, 3.9], "HSE06": [4.41, 4.01, 4.97], "with_the_walls_and_no_defect": {"r²SCAN+rVV10": 4.94, "HSE06": 6.09}}, "structure_in_r²SCAN+rVV10": {"about": "The atoms within 3.9 Å of the first-named part of the defect at the lowest of the wall's places, in Å from it. It has hopped there, and a vacancy's centre is still its old site.", "atoms": ["La 0.000 0.000 0.000", "O -1.402 -1.303 1.300", "O 1.341 1.255 1.524", "O 1.209 -1.608 1.363", "O -1.329 1.409 1.490", "O 1.272 1.628 -1.334", "O -1.449 1.458 -1.372", "O 1.886 -1.150 -1.116", "O -1.474 -1.584 -1.286", "Hf 2.389 0.124 -2.563", "Hf 2.467 -0.226 2.540", "Hf 2.566 2.467 0.183", "Hf -2.626 2.485 0.183", "Hf -0.128 -2.519 2.625", "Hf -2.581 -0.174 2.567", "Hf 2.417 -2.746 0.183", "Hf -0.038 2.515 -2.664", "O 0.671 -0.719 3.543", "Hf -0.029 2.706 2.511", "Hf -2.477 -2.764 0.183", "Hf -2.749 0.020 -2.517", "Hf -0.211 -2.728 -2.544"]}, "notes_on_the_results": {"doubts": ["In 1 of the 7 states, which are marked below, an atom has entered the vacancy's cage of counter-ions or gone over halfway to its site, or lies over 1.8 Å off the clean wall's path. Their energies include that hop, so no binding, barrier or difference between the domains is given that would rest on them.", "Deep in A the search also found a form that is 0.54 eV lower in r²SCAN+rVV10. It isn't counted, since an atom had hopped or too much of the host had moved, so the form that is counted is only metastable.", "At 1 of its places the flat wall was no minimum, and all or part of it moved with no barrier."]}, "run_times": ["r²SCAN+rVV10 relaxation of the unit cell in our DFT code, with starts or steps proposed by the learned potential PET-MAD, and its Berry phases (12 atoms): 73 s on 8 vCPUs (AMD EPYC).", "r²SCAN+rVV10 relaxations and elastic bands of a clean wall in our DFT code, with starts or steps proposed by the learned potential PET-MAD (108 atoms): 2,751 s on 8 vCPUs (AMD EPYC).", "r²SCAN+rVV10 single points in our DFT code, with a search for lower electronic states (108 atoms): 905 s on 8 vCPUs (AMD EPYC).", "r²SCAN+rVV10 relaxations and elastic bands of the clean wall in the defect's cell, in our DFT code, with starts or steps proposed by the learned potential PET-MAD (216 atoms): 2,625 s on 32 vCPUs (AMD EPYC).", "r²SCAN+rVV10 relaxations of the defect with the wall at one place, in our DFT code, with starts or steps proposed by the learned potential PET-MAD, 6 runs (215 atoms): 446 to 589 s each on 16 vCPUs (AMD EPYC).", "r²SCAN+rVV10 relaxations in our DFT code, where the defect's forms at the wall's places differed, from each other's (215 atoms): 2,179 s on 16 vCPUs (AMD EPYC).", "a search by the learned potential PET-MAD for forms of the defect with one anion moved far, and r²SCAN+rVV10 relaxations in our DFT code of any low ones, 6 runs (215 atoms): 201 to 983 s each on 16 vCPUs (AMD EPYC, Intel Xeon).", "r²SCAN+rVV10 elastic bands of one step of the wall, in our DFT code, with starts or steps proposed by the learned potential PET-MAD, 2 runs (215 atoms): 2,115 to 5,244 s each on 16 vCPUs (AMD EPYC).", "r²SCAN+rVV10 single points in our DFT code, with a search for lower electronic states, 2 runs (215 to 216 atoms): 1,195 to 1,995 s each on 16 vCPUs (AMD EPYC).", "r²SCAN relaxation of the unit cell in our DFT code, with starts or steps proposed by the learned potential PET-MAD, and its Berry phases (12 atoms): 61 s on 8 vCPUs (AMD EPYC).", "r²SCAN single points in our DFT code, with a search for lower electronic states, 2 runs (215 to 216 atoms): 1,281 to 2,341 s each on 16 vCPUs (AMD EPYC, Intel Xeon).", "PBEsol relaxation of the unit cell in our DFT code, with starts or steps proposed by the learned potential PET-MAD, and its Berry phases (12 atoms): 63 s on 8 vCPUs (AMD EPYC).", "PBEsol single points in our DFT code, with a search for lower electronic states, 2 runs (215 to 216 atoms): 302 to 535 s each on 16 vCPUs (AMD EPYC).", "LDA relaxation of the unit cell in our DFT code, with starts or steps proposed by the learned potential PET-MAD, and its Berry phases (12 atoms): 55 s on 8 vCPUs (AMD EPYC).", "LDA single points in our DFT code, with a search for lower electronic states, 2 runs (215 to 216 atoms): 310 to 541 s each on 16 vCPUs (AMD EPYC, Intel Xeon).", "HSE06 relaxation of the unit cell in our DFT code, with starts or steps proposed by the learned potential PET-MAD (12 atoms): 63 s on 8 vCPUs (AMD EPYC).", "HSE06 single points in our DFT code, with a search for lower electronic states (216 atoms): 168 s on one H200.", "HSE06 single points in our DFT code, with a search for lower electronic states (215 atoms): 10,189 s on 32 vCPUs (Intel Xeon)."]}